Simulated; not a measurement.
{"subject": "A step of wet etching: the Si–C bond of SiF₃–CH₂Cl, attacked in water by F⁻, with 3 further water molecules", "context": "The cluster is a free molecule that stands for one site of a low-k film, as made or after a plasma, with no lattice to hold it. The etchant is met in ammonium fluoride and buffered HF. Clusters and etchants are crossed systematically, so this needn't be a workable etch, and one step's rate isn't a film's etch rate.", "cluster_smiles": "F[Si:1](F)(F)[CH2:2]Cl", "etchant_smiles": "[F-:3]", "numbered_atoms": "1 is the centre, 2 leaves it, and 3 or an atom like it attacks. Protons on N, O, S and halogens are free to move, so the names are of the starting forms.", "total_charge": -1, "method": {"search": "A learned potential (OrbMol-v2), with a correction for the solvent that we fitted to DFT, searched at random for the complexes, intermediates and saddles, with protons passing directly or by way of the other molecules. It kept only paths on which the named etchant breaks the named bond, though a water may bind the centre too, and which leave the cluster's other bonds whole. So an attack by another of the molecules, on another bond or on a capping group may be faster. Most of that search ran on a quicker network that we taught to copy the potential, which then refined the lowest. All structures are closed shells, so no path by way of radicals, or of the solid's own electrons and holes, was searched.", "structures_and_vibrations": "B3LYP-D4 in PySCF, in a C-PCM continuum of water with SMD's radii (but at least 2 Å for metals), then converged the lowest candidates, followed each saddle downhill to both its ends by relaxations in short steps, and gave the vibrations, by differences of its forces. Its basis is def2-SVP on H to F, and def2-TZVP on heavier atoms without the main groups' f functions, with diffuse functions on N, chalcogens and halogens. Every structure, vibration and energy here is from DFT or beyond. ", "energies": "Final energies are single points by PySCF, in the def2-TZVPD basis with density fitting, in SMD's continuum of water at 25 °C, with SMD18's radii for Br and I and at least 2 Å for each metal. Elements past Kr have def2's scalar-relativistic core potentials, and there is no other relativity, no spin–orbit coupling and no counterpoise correction. The second continuum is C-PCM, with 1.2 times the van der Waals radii (1.32 Å for H, and at least 2.4 Å for metals) and no surface tensions. The values in a vacuum are on the same structures. There most ions with two or more negative charges don't bind their last electrons, which only the basis holds in. CCSD(T) is a composite estimate of its basis limit in a vacuum, with ωB97M-V's solvation energy added: Hartree–Fock in quadruple zeta, MP2's correlation extrapolated from triple and quadruple zeta (both by PySCF), and Psi4's DLPNO-CCSD(T) less its local MP2 in triple zeta, with its normal cut-offs, but for a tight one on pairs and looser ones on triples. The bases are jun-cc-pV(n+d)Z for H, B to F and Al to Cl, cc-pwCVnZ for the d block, and aug-cc-pwCVnZ less its highest diffuse shell for the heavier p block, with core potentials from Cu on. The d block's outer cores and the heavier p block's d shells are correlated, and other cores are frozen. On 14 small reactions of ours, the local approximation was 0.014 eV (0.6% of their mean size) from canonical CCSD(T) on average, and at most 0.04 eV (3%), and bound every complex a little too weakly.", "charges_and_bond_orders": "Charges, Wiberg's bond orders (both in intrinsic atomic orbitals) and frontier levels are ωB97M-V's in SMD. Atoms are numbered by their lines in that point's own structure, and angles are in degrees.", "free_energies": "A free energy adds to each method's energy the zero-point and thermal terms of a rigid rotor and harmonic oscillator, with Grimme's free-rotor entropy for soft modes, at 1 mol/L. Each state is the lowest arrangement that was found for it, with no symmetry number or entropy of conformers, so values are for one bond. Changes of conformer and of hydrogen bonds, the moves of protons away from an intermediate's centre or within the reactants' and products' complexes, and a metal's uptake of water are all taken to be fast.", "barriers_and_rates": "The barrier is the largest rise in free energy along the path, from the separate reactants, their complex, or any intermediate that is reached before that rise's top. B3LYP-D4, with estimated thermal terms, judges which minima off the path are so reached. But where such a minimum seemed deep enough to raise the barrier, and its way in lay within about 30 kJ/mol of that top, ωB97M-V at 25 °C settles it for all methods. Every method's barrier is along the path that is lowest by ωB97M-V, which needn't be its own lowest. Rates are Eyring's, with no tunnelling or recrossing. The continuum is that of pure water at 25 °C at every temperature, which is a rough stand-in for a hot or concentrated bath, and its own entropy is counted in the energy. Bringing molecules together costs a gas's entropy here, so a barrier from the separate reactants probably grows too fast with temperature, by roughly 15 kJ/mol in 100 K, and these rates give no reliable activation energy."}, "known_errors": "These calculations missed their check against measurements, in every method. On 31 measured rates of molecules in water, ωB97M-V's barriers are 13 kJ/mol (17%) off on average, which is over a hundredfold in rate. It orders 49 of 53 clearly different pairs of molecules' rates rightly, but its differences are about as far off as the measured ones are large. Against 19 etch rates of Si, Ge and their compounds, each taken as one site's barrier, it's 27 kJ/mol (30%) off, and orders only 16 of 21 clear pairs rightly, so it doesn't predict selectivities. Its 22 activation energies are 30 kJ/mol (51%) too low on average. No molecule tested an oxidation, fluoride's attack on Si, or any bond of Si or Ge but Si–O, and nothing tested HfO₂, ZrO₂, a low-k film or any III–V compound but AlN. In our own tests, three new searches in place of the one, with an earlier and less thorough way of following them up, moved 102 barriers by 4 kJ/mol (6%) on average, 13 of them by over 10, and by at most 26. Converging and vibrating the structures again in a triple-zeta basis on every atom moved 21 smaller cases' barriers by 1.2 kJ/mol (1.4%) on average, and by at most 4. The forces leave out the grid's response. Adding it, on a finer grid, moved 34 structures' free energies by 0.3 kJ/mol on average (0.4% of a typical barrier), and by at most 3.", "separate_reactants": {"about": "The zero of every level is the cluster alone at 1 mol/L, and the etchant together with its waters at 1 mol/L, each in the continuum.", "cluster": {"centre": "Si2", "centre's_charge": 2.05, "centre's_neighbours": [{"atoms": "Si2–C5", "group": "CH₂(Cl), which leaves", "length_ang": 1.841, "bond_order": 0.79, "charge": -0.74}, {"atoms": "Si2–F1", "group": "F", "length_ang": 1.59, "bond_order": 0.67, "charge": -0.57, "hydrogen_bonds_accepted": 0, "angle_from_the_leaving_atom": 112}, {"atoms": "Si2–F3", "group": "F", "length_ang": 1.59, "bond_order": 0.66, "charge": -0.56, "hydrogen_bonds_accepted": 0, "angle_from_the_leaving_atom": 111}, {"atoms": "Si2–F4", "group": "F", "length_ang": 1.59, "bond_order": 0.67, "charge": -0.57, "hydrogen_bonds_accepted": 0, "angle_from_the_leaving_atom": 112}], "highest_filled_eV": -10.982, "lowest_empty_eV": 0.778}, "etchant_with_its_waters": {"molecules": "F⁻ + 3 H₂O", "highest_filled_eV": -11.043, "imaginary_modes_counted_as_real_per_cm": ["44i"]}}, "mechanism": "associative: the centre takes a new group, and the bond breaks afterwards", "lowest_path_found": [{"point": "held point 1", "what": "No lower saddle was found for this part, in which Si2–F7 forms. In its place this is the structure relaxed with Si2–F7 held apart, from which DFT falls to the bonded side when it's let go.", "force_left_on_that_bond_eV_per_ang": 0.07, "free_energy_at_25_C_kJ_per_mol": {"ωB97M-V": 29.3, "PBE0-D3(BJ)": 31.7, "r²SCAN-D4": 26.5, "LC-ωPBE-D3(BJ)": 31.9, "CCSD(T)": 31.4, "ωB97M-V in C-PCM": 37.2}, "energy_without_thermal_terms_by_ωB97M-V_kJ_per_mol": -27.0, "centre": "Si2", "centre's_charge": 2.02, "centre's_neighbours": [{"atoms": "Si2–C5", "group": "CH₂(Cl), which leaves", "length_ang": 1.842, "bond_order": 0.79, "charge": -0.73}, {"atoms": "Si2–F1", "group": "F", "length_ang": 1.59, "bond_order": 0.67, "charge": -0.56, "hydrogen_bonds_accepted": 0, "angle_from_the_leaving_atom": 113}, {"atoms": "Si2–F3", "group": "F", "length_ang": 1.589, "bond_order": 0.66, "charge": -0.56, "hydrogen_bonds_accepted": 0, "angle_from_the_leaving_atom": 113}, {"atoms": "Si2–F4", "group": "F", "length_ang": 1.595, "bond_order": 0.66, "charge": -0.57, "hydrogen_bonds_accepted": 0, "angle_from_the_leaving_atom": 111}, {"atoms": "Si2–F7", "group": "F", "length_ang": 3.278, "bond_order": 0, "charge": -0.69, "hydrogen_bonds_accepted": 3, "angle_from_the_leaving_atom": 73}]}, {"point": "intermediate 1", "what": "an adduct", "molecules": "SiCH₂ClF₄⁻ + 3 H₂O", "free_energy_at_25_C_kJ_per_mol": {"ωB97M-V": -27.5, "PBE0-D3(BJ)": -21.1, "r²SCAN-D4": -27.3, "LC-ωPBE-D3(BJ)": -20.6, "CCSD(T)": -24.9, "ωB97M-V in C-PCM": -32.0}, "energy_without_thermal_terms_by_ωB97M-V_kJ_per_mol": -94.6, "centre": "Si2", "centre's_charge": 1.96, "centre's_neighbours": [{"atoms": "Si2–C5", "group": "CH₂(Cl), which leaves", "length_ang": 1.888, "bond_order": 0.72, "charge": -0.72}, {"atoms": "Si2–F1", "group": "F", "length_ang": 1.652, "bond_order": 0.58, "charge": -0.59, "hydrogen_bonds_accepted": 1, "angle_from_the_leaving_atom": 121}, {"atoms": "Si2–F3", "group": "F", "length_ang": 1.639, "bond_order": 0.61, "charge": -0.6, "hydrogen_bonds_accepted": 0, "angle_from_the_leaving_atom": 122}, {"atoms": "Si2–F4", "group": "F", "length_ang": 1.71, "bond_order": 0.5, "charge": -0.62, "hydrogen_bonds_accepted": 1, "angle_from_the_leaving_atom": 96}, {"atoms": "Si2–F7", "group": "F", "length_ang": 1.702, "bond_order": 0.5, "charge": -0.65, "hydrogen_bonds_accepted": 0, "angle_from_the_leaving_atom": 88}], "imaginary_modes_counted_as_real_per_cm": ["22i"]}, {"point": "saddle 1", "what": "Between the two ends of its descents, Si2–O9 forms.", "unstable_mode_per_cm": "76i", "that_mode_mostly_changes": ["Si2–O9"], "free_energy_at_25_C_kJ_per_mol": {"ωB97M-V": -11.0, "PBE0-D3(BJ)": 0.1, "r²SCAN-D4": -10.2, "LC-ωPBE-D3(BJ)": -1.2, "CCSD(T)": -7.0, "ωB97M-V in C-PCM": -17.5}, "energy_without_thermal_terms_by_ωB97M-V_kJ_per_mol": -77.9, "centre": "Si2", "centre's_charge": 1.94, "centre's_neighbours": [{"atoms": "Si2–C5", "group": "CH₂(Cl), which leaves", "length_ang": 1.886, "bond_order": 0.71, "charge": -0.71}, {"atoms": "Si2–F1", "group": "F", "length_ang": 1.664, "bond_order": 0.57, "charge": -0.62, "hydrogen_bonds_accepted": 0, "angle_from_the_leaving_atom": 106}, {"atoms": "Si2–F3", "group": "F", "length_ang": 1.688, "bond_order": 0.54, "charge": -0.64, "hydrogen_bonds_accepted": 0, "angle_from_the_leaving_atom": 99}, {"atoms": "Si2–F4", "group": "F", "length_ang": 1.659, "bond_order": 0.57, "charge": -0.61, "hydrogen_bonds_accepted": 0, "angle_from_the_leaving_atom": 109}, {"atoms": "Si2–F7", "group": "F", "length_ang": 1.709, "bond_order": 0.5, "charge": -0.61, "hydrogen_bonds_accepted": 1, "angle_from_the_leaving_atom": 98}, {"atoms": "Si2–O9", "group": "OH₂", "length_ang": 3.039, "bond_order": 0.06, "charge": -0.82, "hydrogen_bonds_accepted": 0, "angle_from_the_leaving_atom": 177}]}, {"point": "intermediate 2", "what": "an adduct", "molecules": "SiCH₄OClF₄⁻ + 2 H₂O", "free_energy_at_25_C_kJ_per_mol": {"ωB97M-V": -15.2, "PBE0-D3(BJ)": -4.8, "r²SCAN-D4": -17.9, "LC-ωPBE-D3(BJ)": -5.6, "CCSD(T)": -8.2, "ωB97M-V in C-PCM": -22.5}, "energy_without_thermal_terms_by_ωB97M-V_kJ_per_mol": -96.9, "centre": "Si2", "centre's_charge": 1.9, "centre's_neighbours": [{"atoms": "Si2–C5", "group": "CH₂(Cl), which leaves", "length_ang": 1.946, "bond_order": 0.66, "charge": -0.68}, {"atoms": "Si2–F1", "group": "F", "length_ang": 1.696, "bond_order": 0.51, "charge": -0.64, "hydrogen_bonds_accepted": 0, "angle_from_the_leaving_atom": 90}, {"atoms": "Si2–F3", "group": "F", "length_ang": 1.706, "bond_order": 0.5, "charge": -0.66, "hydrogen_bonds_accepted": 0, "angle_from_the_leaving_atom": 92}, {"atoms": "Si2–F4", "group": "F", "length_ang": 1.695, "bond_order": 0.52, "charge": -0.64, "hydrogen_bonds_accepted": 0, "angle_from_the_leaving_atom": 177}, {"atoms": "Si2–F7", "group": "F", "length_ang": 1.742, "bond_order": 0.46, "charge": -0.62, "hydrogen_bonds_accepted": 1, "angle_from_the_leaving_atom": 90}, {"atoms": "Si2–O10", "group": "OH₂", "length_ang": 1.941, "bond_order": 0.37, "charge": -0.7, "hydrogen_bonds_accepted": 0, "angle_from_the_leaving_atom": 93}], "imaginary_modes_counted_as_real_per_cm": ["15i"]}, {"point": "saddle 2", "what": "Between the two ends of its descents, Si2–C5 breaks and H18 moves from O10 to C5.", "unstable_mode_per_cm": "1495i", "that_mode_mostly_changes": ["C5–H18", "O10–H18"], "free_energy_at_25_C_kJ_per_mol": {"ωB97M-V": 86.9, "PBE0-D3(BJ)": 90.4, "r²SCAN-D4": 72.5, "LC-ωPBE-D3(BJ)": 96.5, "CCSD(T)": 97.7, "ωB97M-V in C-PCM": 78.2}, "energy_without_thermal_terms_by_ωB97M-V_kJ_per_mol": 19.0, "centre": "Si2", "centre's_charge": 2.0, "centre's_neighbours": [{"atoms": "Si2–C5", "group": "CH₂(Cl), which leaves", "length_ang": 2.338, "bond_order": 0.26, "charge": -0.7}, {"atoms": "Si2–F1", "group": "F", "length_ang": 1.653, "bond_order": 0.57, "charge": -0.62, "hydrogen_bonds_accepted": 0, "angle_from_the_leaving_atom": 172}, {"atoms": "Si2–F3", "group": "F", "length_ang": 1.668, "bond_order": 0.55, "charge": -0.62, "hydrogen_bonds_accepted": 0, "angle_from_the_leaving_atom": 90}, {"atoms": "Si2–F4", "group": "F", "length_ang": 1.674, "bond_order": 0.53, "charge": -0.63, "hydrogen_bonds_accepted": 0, "angle_from_the_leaving_atom": 83}, {"atoms": "Si2–F7", "group": "F", "length_ang": 1.688, "bond_order": 0.51, "charge": -0.61, "hydrogen_bonds_accepted": 1, "angle_from_the_leaving_atom": 88}, {"atoms": "Si2–O10", "group": "OH₂", "length_ang": 1.817, "bond_order": 0.46, "charge": -0.81, "hydrogen_bonds_accepted": 0, "angle_from_the_leaving_atom": 76}], "other_changing_bonds": [{"atoms": "C5–H18", "length_ang": 1.47, "bond_order": 0.34}, {"atoms": "O10–H18", "length_ang": 1.17, "bond_order": 0.45}]}, {"point": "the products' complex", "molecules": "SiHOF₄⁻ + CH₃Cl + 2 H₂O", "free_energy_at_25_C_kJ_per_mol": {"ωB97M-V": -131.0, "PBE0-D3(BJ)": -120.5, "r²SCAN-D4": -133.8, "LC-ωPBE-D3(BJ)": -120.9, "CCSD(T)": -130.9, "ωB97M-V in C-PCM": -139.4}, "energy_without_thermal_terms_by_ωB97M-V_kJ_per_mol": -198.0, "centre": "Si2", "centre's_charge": 2.04, "centre's_neighbours": [{"atoms": "Si2–C5", "group": "CH₃(Cl), which leaves", "length_ang": 4.109, "bond_order": 0, "charge": -0.43}, {"atoms": "Si2–F1", "group": "F", "length_ang": 1.641, "bond_order": 0.58, "charge": -0.61, "hydrogen_bonds_accepted": 0}, {"atoms": "Si2–F3", "group": "F", "length_ang": 1.689, "bond_order": 0.52, "charge": -0.65, "hydrogen_bonds_accepted": 0}, {"atoms": "Si2–F4", "group": "F", "length_ang": 1.726, "bond_order": 0.48, "charge": -0.62, "hydrogen_bonds_accepted": 1}, {"atoms": "Si2–F7", "group": "F", "length_ang": 1.641, "bond_order": 0.59, "charge": -0.61, "hydrogen_bonds_accepted": 0}, {"atoms": "Si2–O9", "group": "OH", "length_ang": 1.644, "bond_order": 0.75, "charge": -0.94, "hydrogen_bonds_accepted": 0}], "imaginary_modes_counted_as_real_per_cm": ["5i"]}], "barrier": {"at_25_C_kJ_per_mol": {"ωB97M-V": 114.3, "PBE0-D3(BJ)": 111.5, "r²SCAN-D4": 99.8, "LC-ωPBE-D3(BJ)": 117.1, "CCSD(T)": 122.6, "ωB97M-V in C-PCM": 110.2}, "range_over_the_methods_kJ_per_mol": 22.8, "that_range_as_percent_of_ωB97M-V's_barrier": 20, "by_ωB97M-V_it_runs": "from intermediate 1 to saddle 2", "its_parts_by_ωB97M-V_kJ_per_mol": {"energy_in_a_vacuum": 128.4, "the_continuum": -14.8, "zero_point_energy": -7.2, "thermal_enthalpy": -5.4, "minus_T_times_entropy": 13.3}, "the_same_rise_by_the_structures'_B3LYP-D4_kJ_per_mol": 128.0}, "rates": [{"celsius": 25, "barrier_by_ωB97M-V_kJ_per_mol": 114.3, "log10_of_the_rate_per_second_with_1_mol_per_L_of_etchant": {"ωB97M-V": -7.2, "PBE0-D3(BJ)": -6.7, "r²SCAN-D4": -4.7, "LC-ωPBE-D3(BJ)": -7.7, "CCSD(T)": -8.7, "ωB97M-V in C-PCM": -6.5}, "log10_of_the_dilute_rate_constant_from_the_separate_reactants_by_ωB97M-V_L_per_mol_s": -2.4}, {"celsius": 80, "barrier_by_ωB97M-V_kJ_per_mol": 116.2, "log10_of_the_rate_per_second_with_1_mol_per_L_of_etchant": {"ωB97M-V": -4.3, "PBE0-D3(BJ)": -3.9, "r²SCAN-D4": -2.2, "LC-ωPBE-D3(BJ)": -4.7, "CCSD(T)": -5.6, "ωB97M-V in C-PCM": -3.7}}], "no_reactants'_complex": "By ωB97M-V at 25 °C, the lowest that was found lies above both the separate reactants and a saddle or held point that leads on from it, so it's left out, and the path starts from the separate reactants.", "other_minima": [{"point": "intermediate 3", "what": "an adduct", "molecules": "SiCH₃OClF₃⁻ + HF + 2 H₂O", "free_energy_at_25_C_kJ_per_mol": {"ωB97M-V": -6.8, "PBE0-D3(BJ)": -4.3, "r²SCAN-D4": -10.0, "LC-ωPBE-D3(BJ)": -3.2, "CCSD(T)": -2.1, "ωB97M-V in C-PCM": -18.7}, "energy_without_thermal_terms_by_ωB97M-V_kJ_per_mol": -76.0, "centre": "Si2", "centre's_charge": 1.92, "centre's_neighbours": [{"atoms": "Si2–C5", "group": "CH₂(Cl), which leaves", "length_ang": 1.894, "bond_order": 0.71, "charge": -0.71}, {"atoms": "Si2–F1", "group": "F", "length_ang": 1.649, "bond_order": 0.59, "charge": -0.61, "hydrogen_bonds_accepted": 0, "angle_from_the_leaving_atom": 119}, {"atoms": "Si2–F3", "group": "F", "length_ang": 1.712, "bond_order": 0.48, "charge": -0.66, "hydrogen_bonds_accepted": 0, "angle_from_the_leaving_atom": 88}, {"atoms": "Si2–F4", "group": "F", "length_ang": 1.723, "bond_order": 0.48, "charge": -0.63, "hydrogen_bonds_accepted": 1, "angle_from_the_leaving_atom": 96}, {"atoms": "Si2–O9", "group": "OH", "length_ang": 1.678, "bond_order": 0.68, "charge": -0.85, "hydrogen_bonds_accepted": 1, "angle_from_the_leaving_atom": 122}]}], "net_reaction": {"about": "That bond's reaction with the neutral reagent, between separate molecules in the continuum with no explicit water, each at 1 mol/L but for water, which is pure. Against eight measured equilibria, ωB97M-V's net reactions are 28 kJ/mol (109%) too favourable for the four in which HF replaces a borate's OH, and 6 (47%) off on average for the rest. Against the NBS tables (Wagman et al., J. Phys. Chem. Ref. Data 11, Suppl. 2, 1982), ωB97M-V in SMD hydrates a lone HF 14 kJ/mol (43%) too weakly, and a water 4 kJ/mol (16%) too strongly, which by itself makes the side with HF too high.", "smiles": "F + F[Si](F)(F)CCl >> CCl + F[Si](F)(F)F", "free_energy_at_25_C_kJ_per_mol": {"ωB97M-V": -122.6, "PBE0-D3(BJ)": -117.0, "r²SCAN-D4": -130.0, "LC-ωPBE-D3(BJ)": -116.0, "CCSD(T)": -127.7, "ωB97M-V in C-PCM": -127.8}, "energy_without_thermal_terms_by_ωB97M-V_kJ_per_mol": -120.0}, "other_saddles_or_held_points": {"about": "These are the structures' own B3LYP-D4 energies, with no thermal terms, above the separate reactants. None is on the paths above.", "list": [{"between": ["intermediate 3", "an adduct"], "is_a_saddle": true, "energy_kJ_per_mol": -26.4, "changing_bonds_ang": ["Si–F 2.14", "F–H 1.14", "O–H 1.21"]}, {"between": ["the reactants' complex", "intermediate 3"], "is_a_saddle": true, "energy_kJ_per_mol": -17.7, "changing_bonds_ang": ["Si–O 3.15"]}, {"between": ["the products' complex", "an adduct"], "is_a_saddle": true, "energy_kJ_per_mol": 64.0, "changing_bonds_ang": ["Si–C 2.39", "C–H 1.54", "O–H 1.12"]}]}, "starts_in_the_search": 8245, "series": ["SiF₃ bound to an organic group, in which what changes is the group that leaves", "SiF₃–CH₂Cl with each etchant"], "structures_ang": {"the separate cluster": ["F 0.837 0.939 1.628", "Si 0.497 -0.280 0.665", "F 1.878 -0.973 0.290", "F -0.324 -1.328 1.534", "C -0.419 0.250 -0.841", "Cl -1.988 1.020 -0.369", "H 0.161 0.984 -1.419", "H -0.643 -0.610 -1.489"], "held point 1": ["F 0.002 1.513 -1.428", "Si 0.286 -0.019 -1.740", "F -1.097 -0.798 -1.686", "F 0.741 -0.061 -3.268", "C 1.572 -0.763 -0.651", "Cl 3.146 0.106 -0.876", "F -0.829 0.138 1.338", "O 1.036 1.853 1.879", "O -2.942 1.290 0.381", "O -0.856 -2.454 1.370", "H 1.731 -1.822 -0.898", "H 1.281 -0.675 0.402", "H 1.294 2.235 1.027", "H 0.322 1.193 1.654", "H -2.696 1.609 -0.499", "H -2.118 0.847 0.730", "H -0.048 -2.735 0.917", "H -0.825 -1.457 1.348"], "intermediate 1": ["F 0.182 1.947 0.268", "Si 0.333 1.379 -1.276", "F -0.030 2.401 -2.505", "F -1.316 0.932 -1.211", "C 1.003 -0.356 -1.598", "Cl -0.157 -1.723 -1.869", "F 1.937 1.949 -1.288", "O -0.243 -1.869 1.806", "O 1.411 0.304 2.336", "O -2.451 -0.608 0.752", "H 1.632 -0.651 -0.747", "H 1.653 -0.328 -2.484", "H 0.850 -0.485 2.150", "H -1.056 -1.440 1.440", "H 0.103 -2.400 1.072", "H 1.072 0.978 1.724", "H -2.841 0.011 1.388", "H -2.083 -0.041 0.042"], "saddle 1": ["F -0.028 -2.316 0.929", "Si -0.851 -1.158 0.063", "F -1.023 -2.299 -1.169", "F -0.727 0.006 -1.113", "C -2.616 -1.168 0.730", "Cl -3.368 0.490 0.818", "F -0.184 -0.015 1.145", "O 0.456 2.528 0.389", "O 2.049 -1.165 -0.845", "O 2.538 1.565 -1.135", "H -2.642 -1.564 1.754", "H -3.290 -1.772 0.110", "H 1.809 1.988 -0.619", "H 0.750 2.993 1.187", "H 0.151 1.650 0.702", "H 2.357 -1.391 0.044", "H 2.381 1.830 -2.054", "H 2.239 -0.202 -0.936"], "intermediate 2": ["F 2.333 -1.410 -0.452", "Si 1.239 -0.281 0.185", "F 2.490 0.754 0.710", "F 1.171 0.572 -1.279", "C 1.219 -1.238 1.879", "Cl -0.108 -0.834 3.094", "F -0.130 -1.208 -0.363", "O -1.880 1.879 -0.835", "O -1.974 -0.490 -2.171", "O -0.010 1.068 0.806", "H 1.090 -2.312 1.698", "H 2.151 -1.091 2.440", "H -1.568 2.603 -1.400", "H -1.984 1.098 -1.438", "H -1.252 -0.821 -1.590", "H -1.599 -0.485 -3.065", "H -0.719 1.387 0.156", "H -0.470 0.807 1.627"], "saddle 2": ["F -2.427 0.122 -1.348", "Si -1.043 0.905 -0.901", "F -0.659 1.541 -2.394", "F -1.807 2.331 -0.471", "C 0.824 1.957 0.034", "Cl 2.385 1.031 0.262", "F -0.048 -0.420 -1.223", "O -0.491 -2.033 1.697", "O 1.360 -2.561 -0.269", "O -1.099 0.437 0.854", "H 0.946 2.518 -0.899", "H 0.795 2.701 0.846", "H -1.232 -2.651 1.605", "H -0.874 -0.507 1.106", "H 1.040 -1.739 -0.691", "H 2.274 -2.372 -0.006", "H 0.196 -2.355 1.063", "H -0.140 1.095 0.733"], "the products' complex": ["F 0.181 -1.000 2.231", "Si 0.930 -1.802 1.011", "F 2.389 -1.709 1.856", "F -0.610 -1.972 0.250", "C 0.208 2.228 0.671", "Cl -1.542 2.665 0.842", "F 0.989 -3.438 1.119", "O -2.258 -0.137 -0.894", "O 1.577 -0.995 -0.268", "O 0.060 -0.138 -2.412", "H 0.413 1.406 1.363", "H 0.796 3.117 0.923", "H -0.820 -0.017 -1.981", "H -1.769 -0.795 -0.356", "H -2.268 0.667 -0.348", "H 0.375 1.921 -0.366", "H 0.986 -0.759 -1.023", "H 0.363 0.760 -2.618"], "intermediate 3": ["F -2.758 -0.571 -0.131", "Si -1.345 0.259 -0.311", "F -2.222 1.721 -0.168", "F -0.535 -1.260 -0.384", "C -0.831 0.823 -2.045", "Cl 0.308 -0.210 -3.016", "F -0.493 2.745 2.350", "O 2.047 -2.093 -0.341", "O -0.465 0.684 1.053", "O 1.602 -0.747 2.027", "H -1.730 0.947 -2.666", "H -0.352 1.808 -1.971", "H 2.645 -1.630 -0.947", "H 1.148 -1.788 -0.583", "H 0.257 0.083 1.385", "H -0.505 1.908 1.799", "H 1.337 -1.396 2.697", "H 1.892 -1.284 1.251"]}, "run_times": ["search by a learned potential (OrbMol-v2) plus a model of solvation, 2 runs (10 to 18 atoms): 170 to 1,218 s each on 16 vCPUs (AMD EPYC, Intel Xeon).", "convergence of saddles, with the descents to their ends, by B3LYP-D4 in C-PCM water, in PySCF, 7 runs (18 atoms): 231 to 681 s each on 8 vCPUs (AMD EPYC, Intel Xeon).", "relaxation of the lowest candidates by B3LYP-D4 in C-PCM water, in PySCF, 5 runs (18 atoms): 183 to 321 s each on 8 vCPUs (AMD EPYC).", "vibrations by B3LYP-D4 in C-PCM water, in PySCF, 8 runs (18 atoms): 233 to 442 s each on 16 vCPUs (AMD EPYC, Intel Xeon).", "def2-TZVPD single points in PySCF, in four functionals in SMD water, and in ωB97M-V also in C-PCM and a vacuum, 16 runs (2 to 18 atoms): 11 to 572 s each on 4 vCPUs (AMD EPYC, Intel Xeon).", "search by a learned potential (OrbMol-v2) plus a model of solvation, 4 runs (2 to 8 atoms): 11 to 23 s each on 4 vCPUs (AMD EPYC, Intel Xeon).", "relaxation of the lowest candidates by B3LYP-D4 in C-PCM water, in PySCF, 5 runs (2 to 10 atoms): 12 to 149 s each on 4 vCPUs (AMD EPYC, Intel Xeon).", "vibrations by B3LYP-D4 in C-PCM water, in PySCF, 5 runs (2 to 10 atoms): 7 to 93 s each on 4 vCPUs (AMD EPYC, Intel Xeon)."]}